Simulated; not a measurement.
{"formula": "La2CuSi3", "space_group": "Imm2", "property": "magnetic ground state among collinear orders", "method": {"name": "r²SCAN", "program": "dft", "known_error": "On metals with no moment on V to Ni or in an f shell in our tests, it told rightly whether a magnet has a net moment or is an antiferromagnet in 4 of 7, gave moments to 7 of 18 that have no magnetic order, and made weak magnets' moments several times too large. Its competing phases and elements may have used any of our builds. Put on one zero, their energies agreed within 0.13 meV per atom in nine of ten, but about one magnetic run in fifty ended in another state."}, "notes": ["The moments are spins alone, and a site's is that within a sphere whose radius is about 0.4 of its atom's shortest bond.", "A label such as La1 counts that element's sites, in the structure's order.", "The polarisation is averaged over about 0.1 eV."], "caution": "Some of these results are doubtful; see the notes after them.", "values": {"magnetic_order": "ferromagnetic", "kind_of_order_is_decided_in_this_method": false, "net_moment_μB_per_formula_unit": 0.36, "magnetisation_T": 0.032, "site_moments_μB": {"La1": 0.06, "La2": 0.03}, "spin_polarisation_at_fermi_level_percent": 7, "list_of_orders": [{"order": "parallel spins", "energy_meV_per_magnetic_atom": -4.1}, {"order": "no moments", "energy_meV_per_magnetic_atom": 0}]}, "structure": {"cell": {"a": 4.214, "b": 4.295, "c": 14.147}, "sites": [["La", "2a", 0, 0, 0], ["La", "2b", 0, 0.5, 0.2538], ["Cu", "2a", 0, 0, 0.5878], ["Si", "2a", 0, 0, 0.4217], ["Si", "2b", 0, 0.5, 0.6663], ["Si", "2b", 0, 0.5, 0.8342]], "relaxed_in": "r²SCAN", "starting_structure": "a guess, made by putting other elements into another crystal's structure, and relaxing or resizing it with learned potentials"}, "ground_state": {"method": "r²SCAN", "program": "dft", "energy_above_hull_meV_per_atom": 49}, "notes_on_the_results": {"notes": ["By their coarse meshes of k-points, the list's energies can be several meV off.", "The crystal lies 49 meV per atom above another structure of this formula, one from Alexandria in space group Fmmm.", "The magnetic order is undecided, since the lowest states are too close to rank with confidence. One of them has no moments, and the values are for another. DFT often gives a metal weak moments that the real one lacks, so this one's may not be real.", "This is the lowest state found from eight collinear starts. The list's distances and energies, per La, are from rougher runs with fewer k-points, on the structure relaxed from parallel spins. With the full k-points, and relaxed only where that promised a gain, the best other state lies 3.2 meV per La higher. Most of the moment lies outside the spheres of the atoms that count as magnetic, so these energies aren't couplings between those atoms' spins."]}}